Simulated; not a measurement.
{"material": "amorphous Nb₀.₉Al₀.₁O₂.₄ on 4H-SiC", "family": "amorphous insulators on GaN and silicon carbide", "design": {"channel": "4H-SiC", "host": "Nb", "guest": "Al", "share": 0.1, "nitrogen": 0}, "what": "one cell of amorphous Nb₀.₉Al₀.₁O₂.₄", "formula": "Al3Nb27O72", "method": "Quenched from the melt with the learned potential PET-MAD, which also gave the vibrations, and relaxed with its cell in r²SCAN (our DFT code). The gap with vibrations is from one snapshot, so its difference from the gap at rest is noisy. A gap is at Γ. It passes over one filled level for every 20 anions, and up to as many empty ones that are spread over fewer than ten atoms. The number of empty levels that are passed over is 0 in r²SCAN, 0 in HSE06, and in dielectric-dependent PBE0 0 at rest and 1 in the snapshot. So those four gaps may not all end on the same level. With no empty level passed over in each, and the same filled ones, the gaps would be 3.52, 4.54, 5.23 and 4.78 eV. Our DFT code is version 0.2.0, and VASP is version 6.6.1, in our patched build r10. PET-MAD gives forces in two ways, as the gradient of its energy and by a quicker direct prediction, which needn't agree with it. This cell was quenched with the gradient, and the glasses in the method's own check against measurements with the direct forces. The optical permittivity is from r²SCAN in VASP.", "check_against_measurements": {"summary": "Barriers for holes were compared with 18 photoemission values from three groups, mostly of simple oxides on GaN. A change of insulator within one group's values was 0.63 eV off, against 1.03 eV for predicting no change, but among the metal oxides alone it was hardly better than predicting no change. Barriers for electrons failed the same check (1.6 eV off, no better than no change), and oxynitrides, the interface's own dipole and the other properties are unchecked.", "properties": {"barrier for holes": {"bar": "missed, with an error in a change of 0.63 eV, where 0.5 was allowed and predicting no change gives 1.03", "least_change_taken_as_resolved": "0.65 eV"}}, "failed": {"barrier for electrons": "an error in a change of 1.63 eV, against a bar of 0.50 and 1.60 for predicting no change"}}, "known_limit": "Against 12 measured cases on GaN and SiC, ten of this method's conduction edges were within about 0.8 eV, as often high as low. MgO's was about 3 eV too low, and that of an oxide of Al and Ti 1.5 eV too high. So a change in the barrier for electrons between insulators was no better than predicting none.", "caveats": ["By our own rule, a cell is partly crystallised if its cations' strongest Bragg peak is over half a perfect crystal's. Glassy ones have 0.15 to 0.4 of it, and some lie between.", "The hybrid's gaps of these glasses can miss those of real films by about 2 eV either way. Silica's is 9.9 eV against a measured 8.9 (Afanas'ev and Stesmans, 2000), and MgO's barriers on GaN are 2.3 eV for holes and 0.1 for electrons, against a measured 1.2 and 2.8 (Supardan and colleagues, 2019)."], "quench_ps": 13.8, "partly_crystallised": false, "density_g_cm3": 3.864, "optical_permittivity_zz": 4.138, "gap_ev": {"r2scan": 3.518, "hse06": 4.544, "dielectric_dependent_pbe0": 5.233, "dielectric_dependent_pbe0_with_vibrations": 5.022}, "cations": {"Al": {"anions_around": 4.333, "median_bond_angstrom": 1.762}, "Nb": {"anions_around": 5.259, "median_bond_angstrom": 1.919}}, "largest_force_left_ev_angstrom": 0.346, "structure_from_learned_potential": {"lattice_angstrom": [[11.836, 0.0, 0.0], [0.0, 11.836, 0.0], [0.0, 0.0, 11.836]], "sites_fractional": [["O", 0.0927, 0.575, 0.2089], ["O", 0.7428, 0.6408, 0.2674], ["O", 0.4047, 0.2399, 0.5038], ["O", 0.8767, 0.9848, 0.0484], ["Nb", 0.7933, 0.9613, 0.1724], ["O", 0.8843, 0.8435, 0.4931], ["O", 0.1891, 0.9008, 0.6707], ["O", 0.6005, 0.8263, 0.4205], ["O", 0.683, 0.9659, 0.8836], ["Nb", 0.8655, 0.9708, 0.8602], ["Al", 0.4534, 0.2048, 0.3595], ["Nb", 0.3362, 0.2665, 0.6345], ["O", 0.5709, 0.4783, 0.8141], ["O", 0.6589, 0.9079, 0.1082], ["Nb", 0.147, 0.0463, 0.752], ["O", 0.9934, 0.1784, 0.2431], ["O", 0.979, 0.032, 0.409], ["Nb", 0.6561, 0.8346, 0.9523], ["O", 0.0832, 0.1961, 0.7966], ["O", 0.2921, 0.6816, 0.0522], ["O", 0.2072, 0.3705, 0.6086], ["O", 0.5497, 0.2983, 0.9764], ["O", 0.5945, 0.2411, 0.404], ["O", 0.2948, 0.924, 0.06], ["Nb", 0.7072, 0.23, 0.508], ["O", 0.2776, 0.6428, 0.5976], ["Nb", 0.2731, 0.5299, 0.9899], ["Nb", 0.2499, 0.5313, 0.6906], ["O", 0.294, 0.1975, 0.0769], ["O", 0.2016, 0.9946, 0.4418], ["O", 0.6464, 0.7168, 0.8298], ["O", 0.9016, 0.5548, 0.0817], ["O", 0.0196, 0.0444, 0.6272], ["O", 0.4446, 0.2263, 0.7565], ["Nb", 0.103, 0.1046, 0.3545], ["Nb", 0.1328, 0.6139, 0.3529], ["O", 0.5602, 0.6467, 0.6187], ["Al", 0.598, 0.6852, 0.4805], ["Nb", 0.9076, 0.6813, 0.9752], ["Nb", 0.3851, 0.8023, 0.0869], ["O", 0.1516, 0.3538, 0.1935], ["O", 0.5025, 0.6118, 0.3974], ["Nb", 0.9382, 0.4814, 0.7219], ["O", 0.9304, 0.6026, 0.8429], ["O", 0.8365, 0.2759, 0.4191], ["Nb", 0.9776, 0.2285, 0.9086], ["Nb", 0.8394, 0.727, 0.3817], ["Nb", 0.4708, 0.9019, 0.3777], ["Nb", 0.2973, 0.312, 0.2032], ["O", 0.1608, 0.0435, 0.2078], ["O", 0.9273, 0.3632, 0.819], ["O", 0.9681, 0.4029, 0.5868], ["O", 0.2271, 0.0404, 0.8851], ["O", 0.8348, 0.9457, 0.7067], ["O", 0.9191, 0.3966, 0.2503], ["O", 0.0306, 0.7462, 0.0163], ["O", 0.0182, 0.9705, 0.8397], ["O", 0.1296, 0.4877, 0.0007], ["O", 0.4813, 0.0536, 0.3684], ["O", 0.1395, 0.7606, 0.4409], ["O", 0.7628, 0.0793, 0.5363], ["O", 0.6765, 0.309, 0.6278], ["Nb", 0.8927, 0.9877, 0.5583], ["Nb", 0.2053, 0.0718, 0.056], ["O", 0.3527, 0.4679, 0.1267], ["Nb", 0.472, 0.3529, 0.8457], ["O", 0.4143, 0.851, 0.2418], ["O", 0.2515, 0.1344, 0.66], ["O", 0.3822, 0.4203, 0.7017], ["O", 0.8305, 0.8186, 0.9086], ["O", 0.5703, 0.4684, 0.2343], ["O", 0.0681, 0.134, 0.0116], ["O", 0.4938, 0.8181, 0.9742], ["O", 0.3439, 0.3915, 0.9227], ["O", 0.662, 0.4794, 0.05], ["O", 0.8546, 0.1373, 0.882], ["O", 0.4825, 0.2624, 0.2098], ["O", 0.7858, 0.5406, 0.6897], ["O", 0.8485, 0.8435, 0.2621], ["O", 0.7795, 0.0925, 0.2597], ["Nb", 0.2224, 0.8637, 0.5225], ["Nb", 0.0074, 0.4501, 0.1324], ["O", 0.734, 0.2809, 0.1595], ["O", 0.1312, 0.4828, 0.43], ["O", 0.3641, 0.4108, 0.3331], ["O", 0.5015, 0.6627, 0.1566], ["Nb", 0.6514, 0.6045, 0.1468], ["O", 0.2887, 0.5862, 0.8384], ["Nb", 0.4205, 0.5463, 0.2832], ["Nb", 0.645, 0.5935, 0.7359], ["O", 0.091, 0.5381, 0.7101], ["Al", 0.0908, 0.3646, 0.513], ["O", 0.7424, 0.6612, 0.4848], ["O", 0.7295, 0.7027, 0.043], ["O", 0.301, 0.1997, 0.3128], ["O", 0.3804, 0.853, 0.499], ["Nb", 0.8575, 0.2438, 0.2669], ["O", 0.9652, 0.3287, 0.0358], ["O", 0.2886, 0.6369, 0.3062], ["O", 0.1026, 0.2356, 0.4409], ["Nb", 0.5969, 0.3433, 0.1264], ["O", 0.9654, 0.6432, 0.3803]]}, "structure_after_r2scan": {"lattice_angstrom": [[11.574, -0.05, -0.076], [-0.05, 11.082, -0.523], [-0.076, -0.523, 12.561]], "sites_fractional": [["O", 0.1243, 0.5753, 0.226], ["O", 0.7686, 0.6105, 0.2395], ["O", 0.37, 0.2295, 0.5168], ["O", 0.7121, 0.958, 0.0606], ["Nb", 0.6993, 0.9642, 0.2033], ["O", 0.8377, 0.8783, 0.453], ["O", 0.1999, 0.8714, 0.6824], ["O", 0.5768, 0.8182, 0.4351], ["O", 0.6597, 0.9429, 0.8455], ["Nb", 0.8214, 0.9757, 0.8109], ["Al", 0.428, 0.2197, 0.387], ["Nb", 0.3128, 0.2376, 0.6474], ["O", 0.5903, 0.4366, 0.7882], ["O", 0.548, 0.9073, 0.2228], ["Nb", 0.1385, 0.0027, 0.7758], ["O", 0.9729, 0.1792, 0.2352], ["O", 0.9675, 0.0696, 0.4065], ["Nb", 0.6589, 0.8159, 0.9362], ["O", 0.1072, 0.1805, 0.8171], ["O", 0.3255, 0.6748, 0.0779], ["O", 0.1971, 0.3651, 0.6234], ["O", 0.5925, 0.2509, 0.9329], ["O", 0.5763, 0.2656, 0.4341], ["O", 0.3079, 0.9178, 0.0822], ["Nb", 0.7143, 0.2938, 0.4989], ["O", 0.3367, 0.6174, 0.6305], ["Nb", 0.3037, 0.5203, 0.0023], ["Nb", 0.2679, 0.5294, 0.7156], ["O", 0.258, 0.1548, 0.07], ["O", 0.1847, 0.0365, 0.4341], ["O", 0.6336, 0.6821, 0.8365], ["O", 0.951, 0.5992, 0.0832], ["O", 0.0358, 0.9871, 0.5896], ["O", 0.4413, 0.1858, 0.7415], ["Nb", 0.1046, 0.1277, 0.3411], ["Nb", 0.1596, 0.628, 0.3681], ["O", 0.5927, 0.6518, 0.6171], ["Al", 0.6135, 0.6802, 0.4847], ["Nb", 0.9364, 0.7276, 0.9864], ["Nb", 0.4086, 0.8138, 0.1321], ["O", 0.1577, 0.3409, 0.1845], ["O", 0.5405, 0.5686, 0.4023], ["Nb", 0.9637, 0.4986, 0.7401], ["O", 0.9794, 0.6302, 0.8716], ["O", 0.8113, 0.3346, 0.3888], ["Nb", 0.9833, 0.2216, 0.9087], ["Nb", 0.8375, 0.7261, 0.353], ["Nb", 0.4544, 0.9078, 0.3863], ["Nb", 0.3038, 0.2825, 0.1818], ["O", 0.1303, 0.0223, 0.2034], ["O", 0.9583, 0.3686, 0.8191], ["O", 0.9643, 0.4149, 0.6019], ["O", 0.211, 0.9766, 0.8984], ["O", 0.8114, 0.9659, 0.668], ["O", 0.9195, 0.4142, 0.2229], ["O", 0.0453, 0.839, 0.0259], ["O", 0.9902, 0.9521, 0.8048], ["O", 0.1562, 0.4779, 0.0103], ["O", 0.4771, 0.0673, 0.3741], ["O", 0.1677, 0.7836, 0.4536], ["O", 0.7879, 0.1553, 0.5459], ["O", 0.6899, 0.418, 0.602], ["Nb", 0.8921, 0.0143, 0.5266], ["Nb", 0.1628, 0.0185, 0.0589], ["O", 0.3583, 0.4506, 0.1435], ["Nb", 0.4924, 0.3172, 0.8357], ["O", 0.3551, 0.8314, 0.2805], ["O", 0.2305, 0.0926, 0.6575], ["O", 0.3704, 0.3892, 0.732], ["O", 0.8326, 0.8308, 0.8984], ["O", 0.5949, 0.4442, 0.2056], ["O", 0.034, 0.1011, 0.0019], ["O", 0.5242, 0.8073, 0.0182], ["O", 0.3919, 0.3777, 0.9422], ["O", 0.64, 0.4764, 0.0205], ["O", 0.8418, 0.141, 0.8634], ["O", 0.4789, 0.2377, 0.1309], ["O", 0.819, 0.5806, 0.7219], ["O", 0.7971, 0.8481, 0.2493], ["O", 0.7409, 0.1156, 0.2729], ["Nb", 0.2028, 0.9209, 0.5417], ["Nb", 0.03, 0.4664, 0.1318], ["O", 0.7481, 0.2616, 0.1195], ["O", 0.1297, 0.5171, 0.4601], ["O", 0.4104, 0.3603, 0.318], ["O", 0.5195, 0.6568, 0.1887], ["Nb", 0.6613, 0.6019, 0.1297], ["O", 0.3068, 0.5794, 0.8642], ["Nb", 0.4546, 0.5182, 0.2851], ["Nb", 0.6603, 0.5614, 0.7144], ["O", 0.1082, 0.57, 0.7122], ["Al", 0.0885, 0.3894, 0.5251], ["O", 0.7599, 0.6559, 0.4578], ["O", 0.7455, 0.709, 0.041], ["O", 0.2911, 0.1846, 0.2994], ["O", 0.3642, 0.9155, 0.5118], ["Nb", 0.842, 0.2604, 0.2488], ["O", 0.9771, 0.3359, 0.0241], ["O", 0.3189, 0.6034, 0.3393], ["O", 0.0974, 0.2757, 0.4206], ["Nb", 0.6033, 0.3179, 0.0821], ["O", 0.9862, 0.6851, 0.3587]]}, "run_times": ["r²SCAN and HSE06 on the channel's crystal in our DFT code (8 atoms): 8 s on 16 vCPUs (Intel Xeon).", "melt and quench of the insulator on the channel with PET-MAD, 10 runs (275 atoms): 995 to 2,035 s each on 16 vCPUs (AMD EPYC).", "r²SCAN relaxation of the stack in our DFT code, 10 runs (371 atoms): 245 to 726 s each on 16 vCPUs (AMD EPYC, Intel Xeon).", "melt, quench and vibrations of the glass with PET-MAD, on its energy's gradient, 6 runs (102 atoms): 2,949 to 3,103 s each on 4 vCPUs (AMD EPYC).", "r²SCAN relaxation of the glass in our DFT code, 6 runs (102 atoms): 189 to 676 s each on 16 vCPUs (AMD EPYC, Intel Xeon).", "levels of the glass in our DFT code, once with HSE06 and twice with dielectric-dependent PBE0, 6 runs (102 atoms): 336 to 571 s each on 16 vCPUs (AMD EPYC, Intel Xeon)."]}